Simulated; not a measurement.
{"formula": "Cu6Sn5", "space_group": "C2/c", "property": "dilute substitutional solute", "of": {"solute": "As"}, "method": {"name": "r²SCAN supercell, relaxed in a fixed cell and corrected for its strain", "program": "dft", "known_error": "In pure non-magnetic metals, plain r²SCAN missed 22 measured heats of solution by 0.13 eV on average and up to 0.5, 32 changes of volume by 0.6 Å³ and up to 3.8, with transition metals' the worst, and 18 bindings with a vacancy by 0.07 eV and up to 0.2, and all three heats at saturation were 0.3 to 0.7 eV too high; no compound was checked."}, "notes": ["One atom of As took the place of one of Sn or Cu in a supercell of 66 atoms that repeats every 9.8 Å, and the atoms were relaxed in the fixed cell. Each of seven unlike sites was calculated.", "No site between the atoms was calculated. Each relaxation kept its starting symmetry, so a lower form with less would have been missed. Zero-point motion and the entropy of vibrations are left out.", "An element's sites are numbered in the order in which the structure lists them.", "The values leave out spin–orbit coupling.", "The remaining notes are on the crystal's structure and ground state.", "r²SCAN puts grey tin, the reference for Sn, about 0.1 eV per atom too far below white tin, the metal (against the real difference in Mehl et al., arXiv:2010.07168). So a metal's formation energy can be about 0.1 eV too high for each Sn atom, as our fit to measured intermetallics also finds, with a wide scatter. That changes its energy above the hull only where elemental Sn is a competing phase."], "structure": {"cell": {"a": 10.985, "b": 7.275, "c": 9.833, "beta": 98.59}, "sites": [["Cu", "4a", 0, 0, 0], ["Cu", "4e", 0, 0.1616, 0.25], ["Cu", "8f", 0.1014, 0.475, 0.2034], ["Cu", "8f", 0.1937, 0.0045, 0.8915], ["Sn", "4e", 0, 0.8012, 0.25], ["Sn", "8f", 0.1081, 0.3373, 0.4707], ["Sn", "8f", 0.2136, 0.1557, 0.143]], "relaxed_in": "r²SCAN", "starting_structure": "a measured one from the Crystallography Open Database"}, "values": {"replaces": "Sn", "site": ["Sn", "8f", 0.2136, 0.1557, 0.143], "heat_of_solution_from_its_element_eV": 0.15, "chemical_potential_of_the_replaced_atom_for_that_heat_from_its_element_eV": 0.0, "heat_of_solution_at_saturation_eV": 0.36, "change_of_volume_Å3_per_solute_atom": -4.5}, "ground_state": {"method": "r²SCAN", "program": "dft", "energy_above_hull_meV_per_atom": 19, "magnetic_order": "none"}, "notes_on_the_results": {"notes": ["Its heat of solution on Sn3 is 0.15 eV, counted from black As (space group Cmce, not its usual form). That is for the growth of the host that favours the solute most, with a chemical potential, counted from the element at 0 K, of 0.00 eV for Sn, in equilibrium with elemental Cu. It would be 0.28 eV on Sn1, 0.30 eV on Sn2, 1.07 eV on Cu1, 1.14 eV on Cu4, 1.27 eV on Cu3 and 1.94 eV on Cu2, in the growth that favours each. At saturation the heat on Sn3 is 0.36 eV, with chemical potentials, counted from the elements at 0 K, of −0.20 eV for As and 0.00 eV for Sn, in equilibrium with elemental Cu and solid CuSn₂As₃ from Alexandria. That heat depends on how stable solid CuSn₂As₃ really is, for which only a predicted structure was used. The higher that is, the less dissolves.", "Relaxing moves the nearest atoms: 7 Cu by 0.03 to 0.14 Å inwards. By the cell's stress and the host's bulk modulus, each atom of As would shrink the crystal by 4.5 Å³, or 26% of a mean atom's volume. No moment was put on the solute."]}, "run_times": {"this_property": ["Choice of a supercell: 2 s on 16 vCPUs (AMD EPYC).", "r²SCAN single point, 17 runs: from 42 s (22 atoms, 405 k-points) to 10 min (66 atoms, 135 k-points) on 16 vCPUs (AMD EPYC), summing to 65 min.", "r²SCAN relaxation in a fixed cell, 14 runs (66 atoms, 16 k-points): from 64 s to 2.4 min (both of those: 4 steps) on 16 vCPUs (AMD EPYC), summing to 22 min.", "Together these used 23 vCPU-hours.", "Its runs, timed or not, include those on the perfect crystal, but not any shared ones behind its elements' energies and its competing phases."]}}